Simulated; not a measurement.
{"formula": "YAl3N4", "space_group": "Cm", "property": "a dopant's or impurity's charge states, levels and formation energy", "of": {"defect": "Nb on Y's site"}, "series": ["Guests on Y's site in YAl3N4 (Cm)", "Nb on Y's site in different crystals"], "results": {"r²SCAN": {"method": {"name": "r²SCAN supercell at one k-point, searched from several starting structures in PBEsol, corrected for its size, and set against HSE06's band edges, with the energies of the states that are stable or nearly so from a larger supercell of 144 atoms", "program": "VASP 6.6.1 for the supercells and the alignment of the band edges, and our DFT code for the host's permittivities, gap in HSE06 and competing phases, with our own scripts for the search, the relaxations and the size correction", "known_error": "As it's run here, against 33 measured levels of 4d and 5d metals on a site (21 in Si or Ge), this method was 0.18 eV off on average, or 14% of the gap (35% at worst), and mostly too high, where guessing mid-gap is 26% off. Any that it didn't find in the gap (5) count as at its edge. That passed our mark. The tests of the method as it's run here weren't blind: the calculation, and our rules for which values count, were refined after results on those cases had been seen, though nothing was fitted to them. Formation energies were checked only for 8 interstitial 3d metals in Si, and were 0.43 eV (16%) from measured ones on average, and mostly too low.", "formation_energies": "They are VASP's, all lowered by 0.03 eV, which is our DFT code's difference from it on single points at a charge of +2, each with its own elements. That is because VASP's PAW files here are lighter."}, "values": {"host_band_gap_in_HSE06_eV": 3.71, "stable_charges": [2, 1, 0], "transition_levels": [{"charges": "+2/+1", "above_valence_band_eV": 2.7, "below_conduction_band_eV": 1.01}, {"charges": "+1/0", "above_valence_band_eV": 3.19, "below_conduction_band_eV": 0.52}], "formation_energy_with_fermi_level_at_valence_band_top_eV": {"+2": -5.2, "+1": -2.49, "0": 0.69, "-1": 4.56, "-2": 8.81}, "formation_energy_with_fermi_level_in_mid_gap_eV": -1.49, "growth_for_these_energies": {"favours_the_defect": "most", "chemical_potentials_from_elements_at_0_K_eV": {"Nb": -1.64, "Y": -2.89}, "in_equilibrium_with": ["the phases into which the crystal would decompose, in its place", "solid YNbN₂ from our own calculations", "solid YN from the Materials Project"]}, "unpaired_electrons": {"+2": 0, "+1": 1, "0": null}, "capture_of_a_carrier": {"charge_before": 1, "captures": "hole", "zero_phonon_line_eV": 2.7, "relaxation_energy_eV": 0.69, "mean_phonon_energy_meV": 84, "huang_rhys_factor": 8.2, "classical_barrier_to_nonradiative_capture_eV": 1.47, "emission_peak_if_radiative_eV": 2.01, "emission_width_at_300_K_eV": 0.59}}, "bader_charges": {"method": "Bader's partition of r²SCAN's density in our DFT code, on VASP's structures and spins, in units of e. They are usually much smaller than formal charges.", "by_the_cell's_charge": {"+2": {"guest": 2.35, "atom_that_it_replaces": 1.93, "nearest_neighbours": [{"element": "N", "count": 4, "mean_charge": -2.04, "in_the_perfect_crystal": -2.27}]}, "+1": {"guest": 2.02, "atom_that_it_replaces": 1.93, "nearest_neighbours": [{"element": "N", "count": 4, "mean_charge": -2.12, "in_the_perfect_crystal": -2.27}]}, "0": {"guest": 1.69, "atom_that_it_replaces": 1.93, "nearest_neighbours": [{"element": "N", "count": 4, "mean_charge": -2.19, "in_the_perfect_crystal": -2.27}]}}}, "second_code": {"method": "Our DFT code repeated the stable states in r²SCAN as single points on VASP's structures and spins, with its own PAW files and its own energies of the elements. It then searched each for a lower electronic state, with the spin free and the atoms held. The structures, the band edges, any change in a larger supercell and any hydrogen-like estimate are taken from the first calculation, so those aren't checked.", "levels_above_valence_band": {"(+2/+1)": {"VASP_eV": 2.7, "dft_eV": 2.73, "difference_as_percent_of_the_gap": 0.7}, "(+1/0)": {"VASP_eV": 3.19, "dft_eV": 3.2, "difference_as_percent_of_the_gap": 0.3}}, "formation_energy_from_the_elements_in_mid_gap": {"VASP_eV": -0.21, "dft_eV": -0.24, "difference_as_percent": -14.6}, "search_by_charge": {"+2": "It found no state more than 0.05 eV lower.", "+1": "It found no state more than 0.05 eV lower.", "0": "It found no state more than 0.05 eV lower."}}, "g0w0": {"method": "Our DFT code ran G₀W₀ from r²SCAN, without spin–orbit coupling, on the host's own cell, with a k-mesh of 4×3×4, and on the defect's closed shells, with the supercell's 72 sites and one k-point. A closed shell's quasiparticle gives the level with the atoms held, and our own code corrects that for the cell's size, taking its charge as a point. VASP's energy of the relaxation that follows is added where an electron leaves, and subtracted where one arrives. A level that takes several electrons at once is the mean of its steps. These levels weren't converged in the cell's size or checked against measurements, and a d or f level can depend strongly on the functional from which G₀W₀ starts.", "host's_gap_eV": 4.09, "levels": {"(+2/+1)": {"r²SCAN's_level_as_percent_of_HSE06's_gap": 73, "G₀W₀'s_level_above_its_valence_band_eV": 2.7, "as_percent_of_its_gap": 66, "steps": [{"from_charge": 2, "to_charge": 1, "G₀W₀'s_level_with_the_atoms_held_eV": 3.42, "r²SCAN's_relaxation_energy_eV": 0.72}]}}}}, "HSE06": {"method": {"name": "HSE06 supercell at one k-point, with the atoms relaxed from where r²SCAN left them after a search in PBEsol, and corrected for its size, with r²SCAN's changes of energy in a larger supercell of 144 atoms", "program": "Our DFT code, after the semilocal runs in VASP 6.6.1, with our own scripts for the search, the relaxations and the size correction", "known_error": "As it's run here, against 33 measured levels of 4d and 5d metals on a site (21 in Si or Ge), this method was 0.12 eV off on average, or 10% of the gap (32% at worst), and mostly too high, where guessing mid-gap is 26% off. Any that it didn't find in the gap (6) count as at its edge. That passed our mark. The tests of the method as it's run here weren't blind: the calculation, and our rules for which values count, were refined after results on those cases had been seen, though nothing was fitted to them."}, "values": {"host_band_gap_eV": 3.73, "stable_charges": [2, 1, 0], "transition_levels": [{"charges": "+2/+1", "above_valence_band_eV": 2.61, "below_conduction_band_eV": 1.12}, {"charges": "+1/0", "above_valence_band_eV": 3.13, "below_conduction_band_eV": 0.6}], "capture_of_a_carrier": {"charge_before": 1, "captures": "hole", "zero_phonon_line_eV": 2.61, "relaxation_energy_eV": 0.72, "mean_phonon_energy_meV": 88, "huang_rhys_factor": 8.1, "classical_barrier_to_nonradiative_capture_eV": 1.24, "emission_peak_if_radiative_eV": 1.89, "emission_width_at_300_K_eV": 0.61}}}, "DD-RSH-CAM": {"method": {"name": "DD-RSH-CAM supercell at one k-point, with the atoms relaxed from where r²SCAN left them after a search in PBEsol, and corrected for its size, with r²SCAN's changes of energy in a larger supercell of 144 atoms", "program": "Our DFT code, after the semilocal runs in VASP 6.6.1, with our own scripts for the search, the relaxations and the size correction", "known_error": "As it's run here, against 31 measured levels of 4d and 5d metals on a site (21 in Si or Ge), this method was 0.17 eV off on average, or 13% of the gap (32% at worst), and mostly too high, where guessing mid-gap is 25% off. Any that it didn't find in the gap (6) count as at its edge. That passed our mark. It gave no value for 2 more. The tests of the method as it's run here weren't blind: the calculation, and our rules for which values count, were refined after results on those cases had been seen, though nothing was fitted to them."}, "values": {"host_band_gap_eV": 4.26, "stable_charges": [2, 1, 0], "transition_levels": [{"charges": "+2/+1", "above_valence_band_eV": 3.02, "below_conduction_band_eV": 1.24}, {"charges": "+1/0", "above_valence_band_eV": 3.58, "below_conduction_band_eV": 0.67}], "capture_of_a_carrier": {"charge_before": 1, "captures": "hole", "zero_phonon_line_eV": 3.02, "relaxation_energy_eV": 0.75, "mean_phonon_energy_meV": 90, "huang_rhys_factor": 8.4, "classical_barrier_to_nonradiative_capture_eV": 1.71, "emission_peak_if_radiative_eV": 2.27, "emission_width_at_300_K_eV": 0.63}}}}, "agreement": "The functionals r²SCAN, HSE06 and DD-RSH-CAM agree that this defect can turn positive (a donor level), and that it is stable at a charge of +2, +1 and 0. A level counts here however deep it is, and needn't dope the crystal. Of the levels that can be compared, (+2/+1) differs most: r²SCAN, HSE06 and DD-RSH-CAM put it 73%, 70% and 71% of the way up their gaps, and differ by 3% of the gap. These results aren't independent: the hybrids start from r²SCAN's structures and spins, or from each other's, and try no other charge, and r²SCAN takes HSE06's band edges.", "formation_energy_from_the_elements_in_mid_gap": {"about": "The guest comes from its element at 0 K, and any atom that it replaces returns to its own, so no compound limits their chemical potentials. The Fermi level is in the middle of HSE06's gap, and each method has its own lowest charge there. The elements have r²SCAN's structures and magnetic orders in each method, but for weak moments and moves worth under 0.05 eV, and any change that r²SCAN found in a larger supercell is added in each. Unless it's noted otherwise, the r²SCAN and rev-vdW-DF2 values are VASP's, shifted by our DFT code's difference from it on single points in r²SCAN. The HSE06 value comes from the same code and supercells as its levels, with no dispersion forces. The rev-vdW-DF2 value comes from single points in VASP on r²SCAN's structures and spins, at each charge within 0.5 eV of the lowest in r²SCAN. HSE06's and rev-vdW-DF2's formation energies haven't been checked against measurements. HSE06's value rests on elemental Nb and Y, and a hybrid is poorly suited to a metal with partly filled d bands.", "r²SCAN": {"program": "VASP, shifted towards our DFT code", "charge": 2, "energy_eV": -0.24}, "HSE06": {"program": "our DFT code", "charge": 2, "energy_eV": -0.13, "by_charge_with_fermi_level_at_valence_band_top_eV": {"+2": -3.86, "+1": -1.25, "0": 1.88}}, "rev-vdW-DF2": {"program": "VASP, shifted towards our DFT code", "charge": 2, "energy_eV": 0.01}, "agreement": {"on_the_sign": "too near zero to tell", "spread_eV": 0.25, "spread_as_percent_of_the_mean_size": 197}}, "explaining_quantities": {"about": "These are for the first supercell, and the charges that came out stable, except those whose energy is only an estimate. Each functional relaxes from the last one's structure, and stops once it's predicted to gain under 8 meV more (16 in r²SCAN, after its first step), so distances may be a few hundredths of an Å off its own minimum, or still the last one's. One k-point can split bonds that should be equal, by as much as 6% for a soft centre in a narrow gap, and so a splitting of that size doesn't show a real distortion. A guest's move off its site may be false too. Orbitals are Kohn–Sham ones at the supercell's one k-point, which misses the band edges, and count from that functional's own valence-band top with no correction for the cell's charge, so they aren't transition levels. The nearest atoms needn't all be bonded.", "host_band_edges_on_r²SCAN's_structure_with_the_mean_potentials_aligned": {"r²SCAN": {"valence_band_top_eV": 0.0, "conduction_band_bottom_eV": 2.99}, "HSE06": {"valence_band_top_eV": -0.67, "conduction_band_bottom_eV": 3.04}}, "host_static_permittivity_in_r²SCAN_principal_values": [9.7, 9.8, 11.6], "r²SCAN": {"moments_and_shares": "within VASP's atomic spheres", "nearest_atoms_of_the_replaced_atom_Å": {"N": [2.13, 2.13, 2.2, 2.21]}, "by_charge": {"+2": {"nearest_atoms_Å": {"N": [1.9, 1.9, 1.98, 1.98]}, "guest_off_its_site_Å": 0.01, "largest_move_of_a_host_atom_Å": 0.23, "the_cell's_moment_μB": 0, "highest_filled_orbital": {"eV": -0.14, "percent_on_the_guest": 0}, "lowest_empty_orbital": {"eV": 2.83, "percent_on_the_guest": 75}}, "+1": {"nearest_atoms_Å": {"N": [1.97, 1.97, 2.03, 2.04]}, "guest_off_its_site_Å": 0.04, "largest_move_of_a_host_atom_Å": 0.21, "the_cell's_moment_μB": 1, "moment_on_the_guest_μB": 0.62, "highest_filled_orbital": {"eV": 2.32, "percent_on_the_guest": 69}, "lowest_empty_orbital": {"eV": 3.14, "percent_on_the_guest": 61}}, "0": {"is_settled": false, "nearest_atoms_Å": {"N": [2.04, 2.06, 2.08, 2.08]}, "guest_off_its_site_Å": 0.15, "largest_move_of_a_host_atom_Å": 0.2, "the_cell's_moment_μB": 2, "moment_on_the_guest_μB": 1.08, "highest_filled_orbital": {"eV": 2.5, "percent_on_the_guest": 74}, "lowest_empty_orbital": {"eV": 3.54, "percent_on_the_guest": 36}}}}, "HSE06": {"moments_and_shares": "Hirshfeld's and Voronoi's, in our DFT code", "nearest_atoms_of_the_replaced_atom_Å": {"N": [2.12, 2.12, 2.19, 2.21]}, "by_charge": {"+2": {"nearest_atoms_Å": {"N": [1.9, 1.9, 1.96, 1.97]}, "guest_off_its_site_Å": 0.03, "largest_move_of_a_host_atom_Å": 0.24, "the_cell's_moment_μB": 0, "highest_filled_orbital": {"eV": -0.13, "percent_on_the_guest": 0}, "lowest_empty_orbital": {"eV": 3.83, "percent_on_the_guest": 54}}, "+1": {"nearest_atoms_Å": {"N": [1.96, 1.96, 2.02, 2.05]}, "guest_off_its_site_Å": 0.02, "largest_move_of_a_host_atom_Å": 0.19, "the_cell's_moment_μB": 1, "moment_on_the_guest_μB": 0.69, "highest_filled_orbital": {"eV": 2.44, "percent_on_the_guest": 57}, "lowest_empty_orbital": {"eV": 4.15, "percent_on_the_guest": 37}}, "0": {"nearest_atoms_Å": {"N": [2.02, 2.05, 2.07, 2.07]}, "guest_off_its_site_Å": 0.15, "largest_move_of_a_host_atom_Å": 0.21, "the_cell's_moment_μB": 2, "moment_on_the_guest_μB": 1.19, "highest_filled_orbital": {"eV": 2.65, "percent_on_the_guest": 58}, "lowest_empty_orbital": {"eV": 4.41, "percent_on_the_guest": 20}}}}, "DD-RSH-CAM": {"moments_and_shares": "Hirshfeld's and Voronoi's, in our DFT code", "nearest_atoms_of_the_replaced_atom_Å": {"N": [2.12, 2.12, 2.19, 2.21]}, "by_charge": {"+2": {"nearest_atoms_Å": {"N": [1.89, 1.89, 1.95, 1.96]}, "guest_off_its_site_Å": 0.03, "largest_move_of_a_host_atom_Å": 0.24, "the_cell's_moment_μB": 0, "highest_filled_orbital": {"eV": -0.13, "percent_on_the_guest": 0}, "lowest_empty_orbital": {"eV": 4.69, "percent_on_the_guest": 52}}, "+1": {"nearest_atoms_Å": {"N": [1.95, 1.96, 2.02, 2.05]}, "guest_off_its_site_Å": 0.01, "largest_move_of_a_host_atom_Å": 0.18, "the_cell's_moment_μB": 1, "moment_on_the_guest_μB": 0.72, "highest_filled_orbital": {"eV": 2.4, "percent_on_the_guest": 58}, "lowest_empty_orbital": {"eV": 4.89, "percent_on_the_guest": 30}}, "0": {"nearest_atoms_Å": {"N": [2.02, 2.05, 2.07, 2.07]}, "guest_off_its_site_Å": 0.14, "largest_move_of_a_host_atom_Å": 0.2, "the_cell's_moment_μB": 2, "moment_on_the_guest_μB": 1.24, "highest_filled_orbital": {"eV": 2.69, "percent_on_the_guest": 43}, "lowest_empty_orbital": {"eV": 5.08, "percent_on_the_guest": 10}}}}}, "structure": {"host": {"relaxed_in": "r²SCAN", "relaxed_by": "our DFT code", "cell": {"a": 11.845, "b": 3.271, "c": 5.736, "beta": 118.34}, "sites": [["Y", "2a", 0, 0, 0], ["Al", "2a", 0.2359, 0, 0.8852], ["Al", "2a", 0.4979, 0, 0.4855], ["Al", "2a", 0.7508, 0, 0.414], ["N", "2a", 0.053, 0, 0.6809], ["N", "2a", 0.3036, 0, 0.2896], ["N", "2a", 0.5731, 0, 0.2669], ["N", "2a", 0.7878, 0, 0.784]], "starting_structure": "an ordered model of a disordered alloy, made by putting other elements into a structure from the Materials Project or the Crystallography Open Database and relaxing it with the learned potential PET-OMat"}, "defect_in_r²SCAN": {"supercell_vectors_Å": [[0.0, -9.812, 0.0], [9.133, 0.0, 5.029], [-8.634, -4.906, 5.067]], "the_16_nearest_atoms_from_the_guest_by_charge_Å": {"+2": [["N", 0.13, -1.44, 1.23], ["N", 0.13, 1.45, 1.22], ["N", -1.73, 0.01, -0.95], ["N", 1.38, 0.0, -1.43], ["Al", 3.14, 0.0, -0.5], ["N", 2.86, 0.0, 1.49], ["Al", -1.38, -1.6, 2.45], ["Al", -1.37, 1.61, 2.45], ["Al", 1.9, -1.6, 2.08], ["Al", -1.29, 0.0, -2.98], ["Al", 1.9, 1.61, 2.08], ["Y", 0.02, -3.27, 0.01], ["Y", 0.02, 3.27, 0.01], ["Al", -2.79, -1.68, -0.51], ["Al", -2.79, 1.69, -0.51], ["Al", 1.35, -1.67, -2.58]], "+1": [["N", 0.07, -1.46, 1.32], ["N", 0.21, 1.45, 1.33], ["N", 1.39, 0.03, -1.47], ["N", -1.78, -0.06, -0.99], ["Al", 3.11, 0.0, -0.5], ["Y", 0.0, 3.22, 0.06], ["Al", -1.31, -0.03, -2.95], ["Al", 1.84, -1.6, 2.11], ["Al", -1.33, 1.59, 2.47], ["N", 2.86, -0.02, 1.51], ["Y", 0.03, -3.24, 0.05], ["Al", -2.77, 1.62, -0.51], ["Al", 1.91, 1.59, 2.13], ["Al", -1.39, -1.61, 2.49], ["Al", -2.79, -1.7, -0.5], ["Al", 1.36, -1.65, -2.56]], "0, not settled": [["N", 1.45, 0.0, -1.43], ["N", -1.82, 0.0, -0.96], ["N", 0.17, -1.43, 1.5], ["N", 0.18, 1.43, 1.5], ["Al", -1.3, 0.0, -2.86], ["Al", 3.12, 0.0, -0.4], ["Y", 0.04, -3.16, 0.18], ["Y", 0.04, 3.16, 0.18], ["Al", -2.74, -1.64, -0.42], ["Al", -2.74, 1.65, -0.42], ["Al", 1.38, -1.66, -2.45], ["Al", 1.38, 1.67, -2.45], ["Al", -1.31, -1.58, 2.6], ["Al", -1.31, 1.58, 2.6], ["Al", 1.88, -1.57, 2.23], ["Al", 1.88, 1.58, 2.24]]}}}, "notes": {"on all the methods": ["Charges from +2 to −4 were calculated, in a supercell of 72 atoms whose images lie 9.8 Å apart. There, at one mean-value k-point, away from Γ, VASP relaxed 70 defect structures with PBEsol, and then, with r²SCAN, the best at each charge that the defect held. A relaxation stops, often at its first step in the second functional, once it is predicted to gain under 4 meV more in the first or 8 meV in the second (16 after its first step), and that gain is counted. One that runs out of steps may have up to 50 meV left. The size correction (after Kumagai and Oba) uses a static permittivity of 9.7 to 11.6 by axis. Of the structures in PBEsol, 24 began from random distortions, at charges of +2, +1, 0 and −1. Where PBEsol left other forms near the best there, the lowest few were relaxed in r²SCAN too. Last, five in PBEsol began from the best structure of a nearby charge. That stage found no clearly lower state that is counted.", "Only the nearest neighbours are listed, so longer bonds may be left out.", "Every value leaves out spin–orbit coupling, which in r²SCAN hardly changes the host's gap.", "The host was relaxed with its symmetry kept. On a coarser k-mesh that both codes took, VASP's gap with the supercell's PAW files differs from our DFT code's in HSE06 by −0.021 eV (−0.6%), and in DD-RSH-CAM by −0.032 eV (−0.8%).", "DD-RSH-CAM's share of exact exchange comes from the electronic permittivity in r²SCAN, and wasn't made self-consistent. Fitted to the screening in the random-phase approximation on r²SCAN's bands, its inverse range is 1.39 Å⁻¹.", "The search can still miss a lower structure. In 91 settled defects of a random sample, twelve further random starting structures at each charge that they held lowered the least energy at some Fermi level by over 0.1 eV in 11, in r²SCAN's first supercell. The median of those falls was 0.4 eV (17% of the gap), and the largest 1.9 eV. Counting unstable charges too, 27 of 424 states fell by over 0.1 eV. This record's values include no such further random structures.", "To scale any error here, 0.1 eV is 2.7% of this crystal's gap in HSE06. The tests and other runs of ours that the methods' notes cite mostly used earlier builds of the programs."], "on r²SCAN": ["Aligned by the mean electrostatic potential, HSE06's valence-band top lies 0.67 eV below r²SCAN's, and its conduction-band bottom 0.05 eV above r²SCAN's, whose gap is 2.99 eV with the supercell's settings. Unless it is said below, a deep level stays put while those edges move, so its depth changes by that edge's shift.", "With r²SCAN, VASP also relaxed the states that are stable or nearly so in a larger supercell, of 144 atoms whose images lie 12.4 Å apart, and corrected them likewise. That changed their energies by −0.03 eV at +2, −0.04 eV at +1, −0.10 eV at 0 and −0.24 eV at −1. The results include those changes, while the structures and the relaxation that follows a capture are the first cell's. Any other charge takes the change of the nearest one that was repeated. Counting from the valence-band top, the first cell alone gave (+2/+1) at 2.71 eV; (+1/0) at 3.26 eV.", "No negative state was found to be stable in the gap (though the crossing (0/−1) lies only 0.15 eV inside the conduction band).", "At a charge of +2, it has 4 N at 1.90 to 1.98 Å, where Y had 4 N at 2.12 to 2.21 Å. At a charge of +1, with one unpaired electron and 82% of the atoms' spin on one Nb, it has 4 N at 1.97 to 2.04 Å, where Y had 4 N at 2.12 to 2.21 Å. At a charge of 0, with two unpaired electrons and 74% of the atoms' spin on one Nb, it has 4 N at 2.04 to 2.08 Å, where Y had 4 N at 2.12 to 2.21 Å.", "These energies put the crystal 276 meV per atom above its competing phases of other formulas, so it is taken as level with them, which narrows the chemical potentials' range or fixes them.", "At a charge of +1 the defect can capture a hole from the valence-band top, which frees 2.70 eV. The atoms then move, by 1.4 amu^½ Å in mass-weighted distance, and give 0.69 eV to phonons, so the emission peaks at 2.01 eV. Of that relaxation, 0.21 eV is the correction for the cell's size, mostly for the ions' polarisation beyond it. The motion and its forces are only those within the cell. By the forces that set off that motion, the phonons' mean energy is 84 meV, and so the Huang–Rhys factor is 8.2. That makes the band 0.57 eV wide at half its height in the cold, and 0.59 eV at 300 K. The two states' parabolas cross 1.5 eV up, which is the classical barrier to capture without light. Any error in HSE06's gap passes into these energies. Stiff modes rule the phonons' mean energy, so the Huang–Rhys factor is a lower bound. This isn't the light of a transition within Nb's own d or f shells, which wasn't calculated. The hole is taken from its band's edge, though by this method it first traps itself in this crystal, by perhaps 0.18 eV, which would lower the zero-phonon line by as much. In our tests of an earlier version of this method in GaN, emission peaks were 0.15 to 0.9 eV too low, or 4 to 26% of its gap.", "Where Nb has a partly filled d or f shell, its levels are less sure, since r²SCAN misplaces such a shell. The spin isn't settled, since in the first supercell, with no unpaired electrons the charge of 0 lies only about 0.07 eV higher than with two.", "With the Fermi level at the valence-band top, the formation energy is 13.49 eV at a charge of −3 and 18.29 eV at −4. By these runs those charges are never stable, and in a larger cell the defect may not keep them.", "N₂ is taken as no richer than at 1000 K and 1 bar, and all else is at 0 K. With the Fermi level less than 2.60 eV above the valence-band top its energy is below zero, so it would form until it had pushed the Fermi level back. No growth is in equilibrium with so unstable a crystal. ", "HSE06 often makes so wide a gap too narrow, by a few tenths of an eV or, in the widest, by over 2 eV, so levels may lie further from one edge or both than is given, and one just inside the true gap may be missed. The edges' error also passes into the formation energies of charged states, and of those with a shallow or localised carrier.", "The chemical potentials rest on energies at 0 K in r²SCAN, by our DFT code, of the elements, the host and any competing phases, each relaxed within its symmetry and searched for lower magnetic states in small cells. Those phases were picked from lists of known and predicted crystals by earlier calculations and learned potentials' estimates, so one may have been missed. Unmeasured cells that seem to be only the host with a little of the guest weren't counted.", "The formation energy depends only on the difference between the two chemical potentials, and other pairs may give the same.", "The potentials depend on a compound of which our lists have no measured structure. If it isn't really so stable, the defect would usually cost less."], "on HSE06": ["Our DFT code then relaxed the perfect cell and eight of the defect's structures in HSE06, on the same lattice. The perfect cell's atoms moved by up to 0.01 Å, which gained 0.02 eV, and the defect's structures were given the same moves beforehand. The valence-band top and the gap of 3.73 eV are HSE06's by our DFT code for the crystal's own cell, whose atoms were relaxed likewise, but on a k-mesh and with its symmetry kept. That widened the gap by 0.02 eV.", "At each structure's end our DFT code searched for a lower electronic state, with the net spin free. The atoms were held in that search, so it can miss a state that is lower only once they have moved. For the states that count it found none more than 0.03 eV lower.", "With r²SCAN, VASP also relaxed the states that are stable or nearly so in a larger supercell, of 144 atoms whose images lie 12.4 Å apart, and corrected them likewise. That changed their energies by −0.03 eV at +2, −0.04 eV at +1, −0.10 eV at 0 and −0.24 eV at −1. HSE06 wasn't run in that cell, and its energies at those charges are given the same changes. Any other charge takes the change of the nearest one that was repeated.", "As the Fermi level rises through the gap, the defect's charge goes from +2 to +1, then 0. (+2/+1) lies 2.61 eV above the valence-band top and 1.12 eV below the conduction-band bottom. (+1/0) lies 3.13 eV above the valence-band top and 0.60 eV below the conduction-band bottom. No negative state was found to be stable in the gap (though the crossing (0/−1) lies only 0.10 eV inside the conduction band).", "Counting from the valence-band top, the study from r²SCAN's energies, in HSE06's gap of 3.71 eV on r²SCAN's structure, has (+2/+1) at 2.70 eV; (+1/0) at 3.19 eV.", "At a charge of +2, it has 4 N at 1.90 to 1.97 Å, where Y had 4 N at 2.12 to 2.21 Å. At a charge of +1, with one unpaired electron and 69% of the atoms' spin on one Nb, it has 4 N at 1.96 to 2.05 Å, where Y had 4 N at 2.12 to 2.21 Å. At a charge of 0, with two unpaired electrons and 60% of the atoms' spin on one Nb, it has 4 N at 2.02 to 2.07 Å, where Y had 4 N at 2.12 to 2.21 Å.", "The defect's own relaxation in HSE06 gained 0.01 eV at +2, 0.02 eV at +1, 0.01 eV at 0, 0.01 eV at −1, 0.03 eV at −2, 0.01 eV at −3 and 0.01 eV at −4.", "At a charge of +1 the defect can capture a hole from the valence-band top, which frees 2.61 eV. The atoms then move, by 1.2 amu^½ Å in mass-weighted distance, and give 0.72 eV to phonons, so the emission peaks at 1.89 eV. Of that relaxation, 0.21 eV is the correction for the cell's size, mostly for the ions' polarisation beyond it. The motion and its forces are only those within the cell. By the forces that set off that motion, the phonons' mean energy is 88 meV, and so the Huang–Rhys factor is 8.1. That makes the band 0.59 eV wide at half its height in the cold, and 0.61 eV at 300 K. The two states' parabolas cross 1.2 eV up, which is the classical barrier to capture without light. Any error in HSE06's gap passes into these energies. Stiff modes rule the phonons' mean energy, so the Huang–Rhys factor is a lower bound. This isn't the light of a transition within Nb's own d or f shells, which wasn't calculated. This hybrid's light, as it's calculated here, wasn't checked against measurement.", "Where Nb has a partly filled d or f shell, its levels are less sure, since its starting structures and spins come from semilocal functionals, and a hybrid too can misplace such a shell.", "HSE06 often makes so wide a gap too narrow, by a few tenths of an eV or, in the widest, by over 2 eV, so levels may lie further from one edge or both than is given, and one just inside the true gap may be missed."], "on DD-RSH-CAM": ["Our DFT code then relaxed the perfect cell and eight of the defect's structures in DD-RSH-CAM, on the same lattice. The perfect cell's atoms moved by up to 0.01 Å, which gained 0.03 eV, and the defect's structures were given the same moves beforehand. The valence-band top and the gap of 4.26 eV are DD-RSH-CAM's by our DFT code for the crystal's own cell, whose atoms were relaxed likewise, but on a k-mesh and with its symmetry kept. That widened the gap by 0.04 eV. DD-RSH-CAM's share of exact exchange falls from 100% at short range to 20% at long range, which is the inverse of the crystal's electronic permittivity, and is half way between at 0.3 Å.", "At each structure's end our DFT code searched for a lower electronic state, with the net spin free. The atoms were held in that search, so it can miss a state that is lower only once they have moved. For the states that count it found none more than 0.03 eV lower.", "With r²SCAN, VASP also relaxed the states that are stable or nearly so in a larger supercell, of 144 atoms whose images lie 12.4 Å apart, and corrected them likewise. That changed their energies by −0.03 eV at +2, −0.04 eV at +1, −0.10 eV at 0 and −0.24 eV at −1. DD-RSH-CAM wasn't run in that cell, and its energies at those charges are given the same changes. Any other charge takes the change of the nearest one that was repeated.", "As the Fermi level rises through the gap, the defect's charge goes from +2 to +1, then 0. (+2/+1) lies 3.02 eV above the valence-band top and 1.24 eV below the conduction-band bottom. (+1/0) lies 3.58 eV above the valence-band top and 0.67 eV below the conduction-band bottom. No negative state was found to be stable in the gap (though the crossing (0/−1) lies only 0.07 eV inside the conduction band).", "Counting from the valence-band top, the study from r²SCAN's energies, in HSE06's gap of 3.7 eV, has (+2/+1) at 2.70 eV; (+1/0) at 3.19 eV. That puts (+2/+1) 1.01 eV and (+1/0) 0.52 eV below HSE06's conduction-band bottom.", "At a charge of +2, it has 4 N at 1.89 to 1.96 Å, where Y had 4 N at 2.12 to 2.21 Å. At a charge of +1, with one unpaired electron and 72% of the atoms' spin on one Nb, it has 4 N at 1.95 to 2.05 Å, where Y had 4 N at 2.12 to 2.21 Å. At a charge of 0, with two unpaired electrons and 62% of the atoms' spin on one Nb, it has 4 N at 2.02 to 2.07 Å, where Y had 4 N at 2.12 to 2.21 Å.", "The defect's own relaxation in DD-RSH-CAM gained 0.02 eV at +2, 0.03 eV at +1, 0.01 eV at 0, 0.02 eV at −1, 0.04 eV at −2, 0.02 eV at −3 and 0.04 eV at −4.", "At a charge of +1 the defect can capture a hole from the valence-band top, which frees 3.02 eV. The atoms then move, by 1.2 amu^½ Å in mass-weighted distance, and give 0.75 eV to phonons, so the emission peaks at 2.27 eV. Of that relaxation, 0.21 eV is the correction for the cell's size, mostly for the ions' polarisation beyond it. The motion and its forces are only those within the cell. By the forces that set off that motion, the phonons' mean energy is 90 meV, and so the Huang–Rhys factor is 8.4. That makes the band 0.61 eV wide at half its height in the cold, and 0.63 eV at 300 K. The two states' parabolas cross 1.7 eV up, which is the classical barrier to capture without light. Any error in DD-RSH-CAM's gap passes into these energies. Stiff modes rule the phonons' mean energy, so the Huang–Rhys factor is a lower bound. This isn't the light of a transition within Nb's own d or f shells, which wasn't calculated. This hybrid's light, as it's calculated here, wasn't checked against measurement.", "Where Nb has a partly filled d or f shell, its levels are less sure, since its starting structures and spins come from semilocal functionals, and a hybrid too can misplace such a shell."]}, "run_times": ["HSE06 single point, with a search for lower states, in our DFT code, 2 runs (72 atoms): 77 to 175 s each on 8 vCPUs (AMD EPYC).", "HSE06 relaxation, with a search for lower states, in our DFT code, 9 runs (72 atoms): 117 to 1,601 s each on 8 vCPUs (AMD EPYC, Intel Xeon).", "HSE06 band edges of the host in our DFT code (8 atoms): 15 s on 16 vCPUs (AMD EPYC).", "HSE06 relaxation of the host's own cell in our DFT code (8 atoms): 34 s on 8 vCPUs (AMD EPYC).", "HSE06 band edges of the host in our DFT code (8 atoms): 35 s on 8 vCPUs (Intel Xeon).", "DD-RSH-CAM single point, with a search for lower states, in our DFT code, 2 runs (72 atoms): 147 to 261 s each on 8 vCPUs (AMD EPYC).", "DD-RSH-CAM relaxation, with a search for lower states, in our DFT code, 9 runs (72 atoms): 179 to 3,284 s each on 8 vCPUs (AMD EPYC, Intel Xeon).", "DD-RSH-CAM band edges of the host in our DFT code (8 atoms): 25 s on 16 vCPUs (AMD EPYC).", "DD-RSH-CAM relaxation of the host's own cell in our DFT code (8 atoms): 42 s on 8 vCPUs (AMD EPYC).", "DD-RSH-CAM band edges of the host in our DFT code (8 atoms): 39 s on 8 vCPUs (AMD EPYC).", "HSE06 single point of a reference in our DFT code, 2 runs (1 to 2 atoms): 21 to 66 s each on 8 vCPUs (AMD EPYC, Intel Xeon).", "r²SCAN single point, with a search for lower states, in our DFT code, 4 runs (72 atoms): 29 to 221 s each on 8 vCPUs (AMD EPYC, Intel Xeon).", "r²SCAN single point of a reference in our DFT code, 2 runs (1 to 2 atoms): 9 to 10 s each on 8 vCPUs (Intel Xeon).", "G₀W₀ of the host in our DFT code (8 atoms): 34 s on 16 vCPUs (Intel Xeon).", "G₀W₀ of a doped supercell in our DFT code (72 atoms): 134 s on 16 vCPUs (Intel Xeon)."]}